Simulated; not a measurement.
{"formula": "C22H26CdCl2N6O12", "space_group": "P-1", "property": "refractive index and optical absorption", "method": {"name": "r²SCAN+rVV10 by independent particles, moved to HSE06's gap, without excitons, local fields, phonons or spin–orbit coupling", "program": "dft", "known_error": "In our tests on three crystals of molecules or rare-gas atoms the refractive index was 6 to 9% too high, partly because their relaxed cells are denser than the measured ones."}, "notes": ["Local fields, which are strong in a molecule or a molecular ion, would lower the index most along its bonds, and can halve the birefringence, though they hardly changed a carbonate's.", "The onsets rest on HSE06's gap, which is too narrow in such crystals, and leave out excitons, which lower a real edge and so take back much of that error, or reverse it. In our two tests, that gap lay 0.3 and 0.4 eV above the measured edge of absorption.", "Coordinates of k are in the reciprocal axes of the conventional cell.", "The remaining notes are on the crystal's structure and ground state.", "In a crystal of molecules, the gap in r²SCAN+rVV10 was typically 35 to 45% narrower than by G₀W₀ in our tests."], "values": {"refractive_index_at_long_wavelengths": 1.82, "electronic_permittivity": 3.36, "refractive_index_at_589_nm": 1.91, "refractive_index_at_589_nm_by_polarisation": {"at 40° from a": 1.57, "at 46° from c": 1.85, "at 44° from c": 2.31}, "birefringence_at_long_wavelengths": 0.556, "birefringence_at_589_nm": 0.737, "abbe_number": 9.9, "onset_of_direct_absorption_at_1_per_μm_eV": 3.41, "onset_above_band_gap_eV": 0.04, "onset_of_direct_absorption_at_10_per_μm_eV": 3.41, "direct_absorption_at_589_nm_per_μm": 0, "efficiency_of_an_ideal_solar_cell_0.5_μm_thick_by_direct_absorption_percent": 1.6}, "structure": {"cell": {"a": 7.747, "b": 7.715, "c": 11.323, "alpha": 84.46, "beta": 78.94, "gamma": 79.59}, "sites": [["N", "2i", 0.0794, 0.0744, 0.7979], ["N", "2i", 0.2955, 0.4936, 0.8273], ["N", "2i", 0.4667, 0.7466, 0.2125], ["H", "2i", 0.0731, 0.333, 0.051], ["H", "2i", 0.0895, 0.6332, 0.4058], ["H", "2i", 0.1065, 0.6969, 0.1853], ["H", "2i", 0.1337, 0.6298, 0.926], ["H", "2i", 0.1207, 0.1639, 0.4536], ["H", "2i", 0.1617, 0.5957, 0.6882], ["H", "2i", 0.2719, 0.8539, 0.7651], ["H", "2i", 0.2758, 0.9573, 0.3556], ["H", "2i", 0.3393, 0.9021, 0.1011], ["H", "2i", 0.3571, 0.3949, 0.5382], ["H", "2i", 0.3946, 0.9101, 0.9611], ["H", "2i", 0.4357, 0.7737, 0.5735], ["H", "2i", 0.4461, 0.3659, 0.9508], ["Cd", "1a", 0, 0, 0], ["C", "2i", 0.0067, 0.749, 0.3725], ["C", "2i", 0.0183, 0.7837, 0.2488], ["C", "2i", 0.1103, 0.1378, 0.5501], ["C", "2i", 0.1946, 0.9664, 0.7234], ["C", "2i", 0.2178, 0.9921, 0.5978], ["C", "2i", 0.2715, 0.4986, 0.7128], ["C", "2i", 0.3485, 0.8682, 0.5245], ["C", "2i", 0.3637, 0.8642, 0.4042], ["C", "2i", 0.3788, 0.3871, 0.6304], ["C", "2i", 0.4265, 0.3707, 0.8582], ["C", "2i", 0.4873, 0.7386, 0.3289], ["O", "2i", 0.0284, 0.7019, 0.9735], ["O", "2i", 0.1446, 0.1975, 0.2572], ["O", "2i", 0.2496, 0.4251, 0.1238], ["O", "2i", 0.3002, 0.9543, 0.0259], ["O", "2i", 0.3097, 0.3884, 0.3233], ["O", "2i", 0.4546, 0.1792, 0.1824], ["Cl", "2i", 0.2897, 0.2975, 0.222]], "relaxed_in": "r²SCAN+rVV10", "starting_structure": "a measured one from the Crystallography Open Database"}, "ground_state": {"method": "r²SCAN+rVV10", "program": "dft", "energy_above_hull_meV_per_atom": 456, "magnetic_order": "none"}, "notes_on_the_results": {"notes": ["Every transition is moved up by 0.67 eV, which makes the least direct gap 3.41 eV, as in HSE06. The band gap in HSE06 is 3.37 eV, and without phonons nothing is absorbed between the two.", "The transition across r²SCAN+rVV10's least direct gap, at a point near k = (0.06, 0.37, 0.52), is weak: its Kane energy 2|p|²/m is 0.42 eV, as a mean over polarisations. The first transition at that point whose mean Kane energy is 1 eV or more lies 0.22 eV higher. But absorption is strong just above that gap, so the transition across the least direct gap doesn't describe the edge.", "Some polarisation reaches 1 per μm at 3.41 eV, and each has done so by 4.16 eV. But they don't all reach it at once until 4.40 eV.", "Up to 10 eV, the mean ε₂, smoothed by 0.1 eV, has 6 peaks, of which the lowest in energy and the most prominent are 7.6 at 3.6 eV, 1.2 at 4.8 eV, 2.2 at 6.8 eV and 2.3 at 9.4 eV.", "The mean indices, the absorption, its onsets and the efficiency are from n and k averaged over the three principal polarisations, whose permittivities are the eigenvalues of the complex tensor. The electronic permittivity is the mean of those eigenvalues in the static limit, and so needn't be the mean index squared.", "At photon energies where a polarisation has a negative ε₁ and an ε₂ under 0.05, it reflects light and hardly absorbs it, so its k counts as zero in the absorption, the onsets and the efficiency.", "The remaining notes are on the crystal's structure and ground state.", "Its volume ends 9% smaller and its cell's b ends 7% shorter than in the measured structure from which it began. The calculation leaves out thermal and zero-point expansion."]}, "run_times": {"this_property": ["HSE06 single point with band energies (69 atoms, 18 k-points, bands at 8 k-points): 40 s on 32 vCPUs (AMD EPYC).", "r²SCAN+rVV10 single point with independent-particle optics (69 atoms, 32 k-points, 287 bands, k·p interpolation between the k-points): 2.3 min on 16 vCPUs (Intel Xeon).", "r²SCAN+rVV10 single point with independent-particle optics (69 atoms, 32 k-points, 1 k-point for the optics, 95 empty bands): 69 s on 16 vCPUs (Intel Xeon).", "Together these used 77 vCPU-minutes."]}}